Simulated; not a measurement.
{"formula": "MgSn2O2(PO4)2", "space_group": "Fdd2", "property": "orbital make-up of the electronic states", "method": {"name": "r²SCAN, with Löwdin's projections of the states", "program": "our DFT code", "known_error": "In our tests on 61 crystals, our DFT code and VASP agreed within 0.05 eV on a centre and 1 point on a share nine times in ten, but another choice of orbitals often changes a share by 10 to 60% of itself, and typically moves a centre by 0.1 eV, or by 0.3 for an early metal's d and 0.7 for a metal's p."}, "notes": ["Our DFT code projects the states on free atoms' orbitals, made orthogonal by Löwdin's method, and our own script averages over energy, so counts and shares are approximate.", "A shell's centre is the mean energy of the middle 80% of its filled states, over all its element's atoms, and its marks are the means around their 10% and 90% points. Its count includes its share of the bonds, so a formally empty shell has one too.", "What a shell has below the lowest energy that is counted, as in the 2s bands of N, O and F, is left out, so its count can be short.", "Energies are from the valence-band top, and states are counted down to −12 eV, or −17 for Sn 5s. A shell may have gaps between its marks, so its centre is a mean and needn't be a level. Weight in a distant band can pull a mark far out, and the centre too.", "The shares of the highest filled and the lowest empty state are means over any states that are degenerate with them. Those within 0.3 eV can differ, since a flatter band nearby can outweigh that state.", "The rest of the states lies in shells that aren't named, such as most elements' outer s, or in no orbital, as between the atoms. Most metals' empty p shells aren't projected on, so their neighbours' counts and shares take in part of that weight.", "These states are calculated without spin–orbit coupling, which would split Sn 5p.", "The remaining notes are on the crystal's structure and ground state.", "The gap in r²SCAN is typically 20 to 30% too narrow, by our tests."], "structure": {"cell": {"a": 12.255, "b": 16.591, "c": 7.275}, "sites": [["Mg", "8a", 0, 0, 0], ["Sn", "16b", 0.1093, 0.1111, 0.3636], ["P", "16b", -0.0001, 0.2936, 0.2292], ["O", "16b", 0.0032, 0.1537, 0.5567], ["O", "16b", 0.013, 0.422, 0.7088], ["O", "16b", 0.0212, 0.348, 0.3959], ["O", "16b", 0.0955, 0.2321, 0.2148], ["O", "16b", 0.1062, 0.2559, 0.7471]], "relaxed_in": "r²SCAN", "starting_structure": "a calculated one from the Alexandria database"}, "values": {"filled_shells": {"Sn 5s": {"electrons_per_atom": 0.7, "centre_eV": -7.13, "lower_mark_eV": -11.4, "upper_mark_eV": -3.3}, "Sn 5p": {"electrons_per_atom": 0.9, "centre_eV": -4.6, "lower_mark_eV": -7.5, "upper_mark_eV": -1.9}, "P 3p": {"electrons_per_atom": 1.0, "centre_eV": -4.96, "lower_mark_eV": -6.5, "upper_mark_eV": -2.4}, "O 2p": {"electrons_per_atom": 5.1, "centre_eV": -2.49, "lower_mark_eV": -6.3, "upper_mark_eV": -0.4}}, "shares_within_0.3_eV_of_the_valence_band_top_percent": {"O 2p": 97, "the rest": 2}, "shares_within_0.3_eV_of_the_conduction_band_bottom_percent": {"Sn 5s": 47, "O 2p": 15, "Sn 5p": 1, "P 3p": 1, "the rest": 36}, "shares_of_the_highest_filled_state_percent": {"O 2p": 97, "Sn 5p": 1, "the rest": 2}, "shares_of_the_lowest_empty_state_percent": {"Sn 5s": 47, "O 2p": 13, "P 3p": 1, "the rest": 39}}, "ground_state": {"method": "r²SCAN", "program": "our DFT code", "energy_above_hull_meV_per_atom": 93, "magnetic_order": "none"}, "run_times": {"this_property": ["Our DFT code, r²SCAN single point with density of states (30 atoms, 5×5×5 k-mesh, 10×10×10 k-mesh for the density of states): 2.3 min on 16 vCPUs (AMD EPYC)."]}}